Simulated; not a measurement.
{"formula": "Cu2ZnGeTe2S2", "space_group": "C2", "property": "phonon spectrum", "method": {"name": "harmonic phonons by finite displacements in r²SCAN", "program": "The DFT code for the forces and phonopy 4.13 for the dynamical matrices, with our own scripts for the force constants, their interpolation and the sums", "known_error": "In our tests of r²SCAN on insulators without moments, the highest optical frequency at Γ, without any longitudinal shift, was typically 1.3% from the measured one (91 crystals) and the entropy at 298 K 1.2% (62), with nine in ten within about 6 and 4%, but one soft polar mode was 30% too low. Those tests had phonopy's usual interpolation, and not this one, which hasn't been tested against measurement. It's least sure for the softest sound waves, which it can make too stiff or too soft, and so for the displacements, above all in layers, chains or molecules."}, "notes": ["The force constants are from frozen waves at 6 distinct wavevectors, on a superlattice that is at least 11 Å across.", "The LO–TO splitting is from Born charges and ε∞ found by perturbation theory with r²SCAN.", "The optical frequencies at Γ are without the shift of the longitudinal modes.", "The sums over the modes are given whether or not the crystal survives to each temperature, and leave out anharmonicity and thermal expansion.", "An instability between the calculated wavevectors could be missed, as could a weak one to a uniform strain.", "The Debye temperature is that of a Debye spectrum with the same mean frequency, and can lie far from the usual one, which rests on the sound waves.", "Wavevectors q are in the reciprocal axes of the conventional cell.", "The values leave out spin–orbit coupling.", "The remaining notes are on the crystal's structure and ground state.", "r²SCAN puts Cu's and Ag's filled d levels too high, so such a compound's gap is typically 0.6 to 1.1 eV too narrow, and can close."], "structure": {"cell": {"a": 12.555, "b": 5.648, "c": 5.645, "beta": 115.85}, "sites": [["Cu", "4c", 0.2497, 0, 0.3055], ["Zn", "2a", 0, 0.5293, 0], ["Ge", "2b", 0, 0.964, 0.5], ["Te", "4c", 0.1364, 0.2413, 0.8805], ["S", "4c", 0.1242, 0.7493, 0.378]], "relaxed_in": "r²SCAN", "starting_structure": "a calculated one from the Open Quantum Materials Database"}, "values": {"has_imaginary_modes": false, "highest_frequency_cm-1": 341, "optical_frequencies_at_gamma_cm-1": [66, 67, 83, 94, 96, 99, 134, 148, 159, 163, 165, 166, 186, 191, 230, 259, 278, 285, 291, 306, 328], "highest_longitudinal_frequency_at_gamma_cm-1": 341, "frequencies_at_zone_boundary_cm-1": {"q = (1/2, 1/2, 1/2)": [49, 52, 54, 56, 63, 67, 87, 90, 131, 135, 145, 150, 165, 166, 169, 174, 198, 232, 268, 278, 285, 290, 312, 332], "q = (1, 0, 0)": [53, 56, 58, 62, 73, 76, 77, 85, 117, 117, 146, 156, 165, 167, 169, 173, 200, 230, 273, 277, 283, 292, 313, 339], "q = (1, 0, 1/2)": [55, 58, 59, 73, 80, 82, 94, 94, 121, 130, 136, 149, 158, 163, 170, 177, 192, 226, 271, 278, 284, 291, 322, 331], "q = (1/2, 1/2, 0)": [55, 62, 64, 69, 74, 84, 96, 101, 112, 128, 134, 157, 159, 166, 167, 173, 194, 226, 271, 277, 286, 289, 320, 331], "q = (0, 0, 1/2)": [56, 57, 70, 73, 77, 81, 95, 96, 120, 121, 137, 144, 161, 170, 171, 181, 191, 222, 266, 282, 288, 296, 312, 330]}, "dispersion_cm-1": {"(ζ, 0, 0)": {"ζ = 0": [0, 0, 0, 66, 67, 83, 94, 96, 99, 134, 148, 159, 163, 165, 167, 187, 191, 231, 259, 278, 285, 297, 306, 335], "ζ = 1/4*": [19, 19, 30, 65, 67, 81, 92, 94, 98, 135, 149, 159, 162, 165, 167, 184, 193, 231, 261, 278, 285, 295, 307, 335], "ζ = 1/2*": [36, 36, 57, 64, 66, 78, 88, 89, 95, 135, 148, 159, 161, 166, 168, 179, 196, 230, 265, 278, 285, 293, 310, 337], "ζ = 3/4*": [48, 49, 61, 62, 74, 74, 82, 87, 100, 130, 146, 157, 163, 167, 169, 175, 199, 230, 270, 278, 283, 292, 312, 338], "ζ = 1": [53, 56, 58, 62, 73, 76, 77, 85, 117, 117, 146, 156, 165, 167, 169, 173, 200, 230, 273, 277, 283, 292, 313, 339]}, "(0, ζ, 0)": {"ζ = 0": [0, 0, 0, 66, 67, 83, 93, 96, 99, 134, 148, 163, 164, 166, 166, 186, 191, 230, 259, 285, 287, 291, 319, 328], "ζ = 1/4*": [37, 39, 56, 68, 72, 81, 88, 94, 102, 133, 144, 162, 163, 166, 167, 180, 192, 228, 264, 282, 288, 289, 321, 328], "ζ = 1/2*": [55, 60, 64, 65, 78, 90, 91, 100, 110, 130, 134, 158, 159, 166, 166, 173, 194, 226, 272, 276, 287, 288, 322, 329], "ζ = 3/4*": [53, 59, 65, 68, 71, 81, 83, 93, 121, 122, 140, 156, 161, 166, 168, 173, 197, 228, 273, 276, 284, 290, 317, 334], "ζ = 1": [53, 56, 58, 62, 73, 76, 77, 85, 117, 117, 146, 156, 165, 167, 169, 173, 200, 230, 273, 277, 283, 292, 313, 339]}, "(0, 0, ζ)": {"ζ = 0": [0, 0, 0, 66, 67, 83, 93, 96, 99, 134, 148, 159, 163, 165, 168, 187, 191, 232, 262, 278, 285, 304, 306, 330], "ζ = 1/8*": [19, 23, 34, 68, 69, 80, 92, 93, 101, 134, 147, 157, 163, 165, 170, 186, 192, 230, 262, 279, 285, 303, 307, 330], "ζ = 1/4*": [36, 42, 63, 70, 75, 77, 89, 91, 101, 134, 145, 151, 162, 167, 171, 183, 193, 227, 264, 282, 284, 301, 309, 330], "ζ = 3/8*": [49, 55, 69, 71, 77, 82, 91, 99, 101, 133, 139, 146, 161, 169, 172, 181, 192, 224, 265, 283, 286, 298, 311, 330], "ζ = 1/2": [56, 57, 70, 73, 77, 81, 95, 96, 120, 121, 137, 144, 161, 170, 171, 181, 191, 222, 266, 282, 288, 296, 312, 330]}}, "density_of_states": {"bin_width_cm-1": 20, "percent_of_modes": [0, 1, 8, 13, 11, 2, 7, 7, 16, 5, 0, 4, 0, 7, 9, 4, 4]}, "mean_frequency_cm-1": 165, "mean_frequency_by_element_cm-1": {"Cu": 121, "Zn": 135, "Ge": 184, "Te": 120, "S": 261}, "debye_temperature_of_the_mean_frequency_K": 317, "widest_gap_cm-1": 27, "branch_groups": [{"branches": 17, "range_cm-1": [0, 200], "kinetic_energy_percent": {"Te": 34, "Cu": 33, "Zn": 16, "Ge": 10}}, {"branches": 1, "range_cm-1": [222, 232], "kinetic_energy_percent": {"Ge": 66, "Te": 25}}, {"branches": 6, "range_cm-1": [259, 341], "kinetic_energy_percent": {"S": 81}}], "zero_point_energy_meV_per_atom": 30.7, "vibrational_free_energy_meV_per_atom": {"50 K": 30, "100 K": 25, "200 K": 4, "298 K": -28, "600 K": -168, "1000 K": -413}, "vibrational_entropy_J_per_K_mol_atoms": {"50 K": 4.8, "100 K": 13.2, "200 K": 26.5, "298 K": 35.5, "600 K": 52.3, "1000 K": 65.0}, "isochoric_heat_capacity_J_per_K_mol_atoms": {"50 K": 8.4, "100 K": 16.0, "200 K": 21.7, "298 K": 23.4, "600 K": 24.5, "1000 K": 24.8}, "isochoric_specific_heat_at_298_K_J_per_g_K": 0.32, "mean_on_site_force_constant_N_per_m": {"Cu": 67, "Zn": 85, "Ge": 177, "Te": 132, "S": 139}, "rms_displacement_along_one_axis_at_298_K_Å": {"Cu": 0.123, "Zn": 0.112, "Ge": 0.091, "Te": 0.095, "S": 0.095}, "rms_displacement_along_one_axis_at_0_K_Å": {"Cu": 0.052, "Zn": 0.049, "Ge": 0.041, "Te": 0.038, "S": 0.05}, "rms_displacement_by_axis_at_298_K_Å": {"Cu": {"a": 0.12, "b": 0.125, "c": 0.123}, "Zn": {"a": 0.114, "b": 0.112, "c": 0.111}, "Ge": {"a": 0.09, "b": 0.092, "c": 0.093}, "Te": {"a": 0.096, "b": 0.096, "c": 0.096}, "S": {"a": 0.094, "b": 0.096, "c": 0.096}}}, "ground_state": {"method": "r²SCAN", "program": "dft", "energy_above_hull_meV_per_atom": 58, "magnetic_order": "none"}, "notes_on_the_results": {"notes": ["For the interpolation, each force constant, apart from the dipoles' part, which is summed by Ewald's method, is shared among its pair's periodic images, with weights that fall as the seventh power of their distance, and the shares are then adjusted to meet Born and Huang's conditions of rotational invariance and zero stress. That leaves the modes at the superlattice's own wavevectors as they were calculated.", "The zone's boundary is listed only where a wave doubles the cell. The softest mode there has 44% of its kinetic energy on Te and 39% on Cu. Cu moves furthest.", "The dispersion's lines are in the reciprocal axes of the conventional cell, and run from Γ up to the wave that doubles the primitive cell. A point with * is interpolated, which is least sure for the lowest branches, and can make a real mode imaginary, or an imaginary one real. At ζ = 0 the longitudinal modes have their shift for that direction."]}, "run_times": {"this_property": ["r²SCAN single point (8 atoms, 288 k-points): 36 s on 4 vCPUs (AMD EPYC).", "r²SCAN single point, 113 runs: from 11 s (8 atoms, 288 k-points) to 50 s (16 atoms, 144 k-points) on 16 vCPUs (AMD EPYC), summing to 57 min.", "r²SCAN DFPT permittivity and Born charges with their ground state (8 atoms, 216 k-points, further k-points of its own for the field's response): 1.8 min on 16 vCPUs (AMD EPYC).", "phonopy, phonon spectrum and thermal properties from given force constants (8 atoms): 2 s on 4 vCPUs (Intel Xeon).", "phonopy, phonon spectrum and thermal properties from given force constants (8 atoms): 12 s on 1 vCPU (Intel Xeon).", "phonopy, phonon density of states from given force constants (8 atoms): 5 s on 1 vCPU (Intel Xeon).", "phonopy, phonon dispersion from given force constants (8 atoms): 1 s on 1 vCPU (Intel Xeon).", "Together these used 16 vCPU-hours."]}}